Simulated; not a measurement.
{"formula": "KNa2UF6", "space_group": "R3", "property": "refractive index and optical absorption", "method": {"name": "r²SCAN+U by independent particles, moved to HSE06's gap, without excitons, local fields, phonons or spin–orbit coupling", "program": "dft", "known_error": "We have no test on magnets, and in our tests on 54 other crystals with direct gaps over 1.2 eV, it missed the refractive index measured below the gap by 3% on average."}, "notes": ["In a magnet one shift for all transitions is crude, and those within an ion's own shell, which colour many such crystals, are missing. With uranium, spin–orbit coupling could lower the edge by anything from almost nothing to about 1.2 eV, and no value from this spectrum is corrected for that. If p, d or f levels of uranium form a band edge, spin–orbit coupling mixes them, which can brighten a weak or forbidden transition, though not one that parity forbids. r²SCAN+U misplaces the f levels of uranium, so the transitions from or to them are unreliable.", "Spin–orbit coupling, which is left out, splits a partly filled f shell, and may change the gap and this spectrum markedly.", "The onsets share the error of HSE06's gap. We have no test on such magnets, and in our tests on four magnetic dioxides of actinides HSE06 missed the measured gap by 0.3 eV on average.", "The remaining notes are on the crystal's structure and ground state.", "The ground state's moments on uranium are the spins alone, without the orbital moments that spin–orbit coupling brings. The real moments on uranium, and their order, may be quite different, or they may vanish.", "In our tests on UO₂, CeO₂ and CeF₃, the gap in r²SCAN+U was about 1 to 3 eV too narrow (against the measured gaps in Chen and Kaltsoyannis, J. Phys. Chem. C 126, 11426, 2022; Lukens et al., Chemical Science, 2023; and Itoh et al., Journal of Luminescence, 2009).", "With spin–orbit coupling a gap in r²SCAN+U is usually too narrow, so it needn't be nearer the real one than the gap without.", "r²SCAN+U can choose the wrong magnetic order, or give one to a crystal that really has none."], "caution": "The crystal's structure or ground state is in some doubt; see the notes after the results.", "structure": {"cell": {"a": 6.043, "c": 15.369}, "sites": [["K", "3a", 0, 0, 0], ["Na", "3a", 0, 0, 0.222], ["Na", "3a", 0, 0, 0.7298], ["U", "3a", 0, 0, 0.5131], ["F", "9b", 0.0399, 0.6909, 0.7971], ["F", "9b", 0.1005, 0.3682, 0.2879]], "relaxed_in": "r²SCAN+U (U = 1 eV on uranium)", "starting_structure": "a calculated one from the Alexandria database"}, "values": {"refractive_index_at_long_wavelengths": 1.48, "electronic_permittivity": 2.2, "refractive_index_at_589_nm": 1.51, "birefringence_at_long_wavelengths": 0.003, "birefringence_at_589_nm": 0.003, "abbe_number": null, "onset_of_direct_absorption_at_1_per_μm_eV": 3.51, "onset_above_band_gap_eV": 1.38, "onset_of_direct_absorption_at_10_per_μm_eV": 4.16, "direct_absorption_at_589_nm_per_μm": 0, "efficiency_of_an_ideal_solar_cell_0.5_μm_thick_by_direct_absorption_percent": 4.2}, "ground_state": {"method": "r²SCAN+U", "program": "dft", "energy_above_hull_meV_per_atom": 81, "magnetic_order": "ferromagnetic", "kind_of_order_is_decided_in_this_method": false}, "notes_on_the_results": {"notes": ["Every transition is moved up by 0.75 eV, which makes the least direct gap 2.16 eV, as in HSE06. The band gap in HSE06 is 2.14 eV, and without phonons nothing is absorbed between the two.", "The transition across r²SCAN+U's least direct gap, at Γ, is forbidden or nearly so: its Kane energy 2|p|²/m is under 0.01 eV. No transition at that point up to 3.0 eV higher has a mean Kane energy of 1 eV.", "Direct absorption that is under 1 per μm, but can still matter in a thick piece, begins at the least direct gap of 2.16 eV.", "The polarisations' onsets lie close together: their spread, from where one reaches 1 per μm to where all do, is 0.04 eV.", "Up to 9 eV, the mean ε₂, smoothed by 0.1 eV, has peaks of 0.32 at 3.7 eV, 1.4 at 4.3 eV and 0.19 at 6.6 eV.", "The mean index rises by 0.0215 from 656 to 486 nm, for an Abbe number of 23.7, which doesn't count, since the crystal absorbs at or near those wavelengths.", "Sunlight (AM1.5G) offers 11.8 mA/cm² above the band gap of 2.14 eV, of which a film 500 nm thick on a mirror, with no reflection at its front, absorbs 2.5. With only the radiative loss of a perfect absorber with that gap, a film's efficiency would be 4.2%.", "The remaining notes are on the crystal's structure and ground state.", "The magnetic order is undecided, since the lowest states are too close to rank with confidence.", "The gap depends on the order: in r²SCAN+U and on the same k-points, another state, with opposed spins and no net moment, has a gap that is 0.08 eV wider."]}, "run_times": {"this_property": ["HSE06 single point with band energies, 2 runs (10 atoms, 50 k-points, bands at 2 k-points, spin-polarised): 90 s to 3.0 min each on 16 vCPUs (Intel Xeon).", "PBEsol+U single point, 2 runs (10 atoms, 16 k-points, spin-polarised): 9 to 32 s each on 4 vCPUs (Intel Xeon).", "PBEsol+U search for the lowest filling of the orbitals (10 atoms, 16 k-points, spin-polarised, light settings): 57 s on 4 vCPUs (Intel Xeon).", "r²SCAN+U single point with independent-particle optics, 2 runs (10 atoms, 6×6×6 k-mesh, spin-polarised): 1.8 min (1 k-point for the optics, 26 empty bands) and 15 min (46 empty bands, k·p interpolation between the k-points) on 4 vCPUs (Intel Xeon).", "Together these used 2.4 vCPU-hours."]}}